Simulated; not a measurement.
{"formula": "C12H20N6O8S2Zn", "space_group": "C2/m", "property": "Bader charges", "method": {"name": "r²SCAN+rVV10, with Bader's analysis of the density", "program": "our DFT code", "known_error": "In our tests on over 100 crystals, our DFT code's and VASP's mean charges of an element differed by 0.01 e in the median, and by about 0.3 e at most, in perchlorates, where our DFT code's match a calculation with all the electrons."}, "notes": ["Sites are numbered by element in the order of the structure's list, and are given only where an element's atoms differ by 0.05 e or more.", "A Bader charge is not an oxidation state: in a salt it's usually smaller, and in an alloy it also counts how the atoms share the space.", "Our own script averages the atoms' charges, and gives any maximum of the density on a bond between two like atoms of a non-metal or metalloid to those atoms.", "The remaining notes are on the crystal's structure and ground state.", "In a crystal of molecules, the gap in r²SCAN+rVV10 was typically 35 to 45% narrower than by G₀W₀ in our tests."], "values": {"mean_charges_e": {"Zn": 1.44, "C": 0.4, "O": -0.95, "N": -0.94, "H": 0.33, "S": 0.17}, "charges_of_unlike_sites_e": {"C1": 0.01, "C2": 0.48, "C3": 0.5, "C4": 0.49, "C5": 0.46, "C6": 0.49, "O1": -0.64, "O2": -0.65, "O3": -1.25, "N1": -1.43, "N2": -0.68, "N3": -0.71, "H1": 0.08, "H2": 0.17, "H3": 0.17, "H4": 0.21, "H5": 0.63, "H6": 0.63, "H7": 0.08}, "mean_basin_volumes_Å3": {"Zn": 8.8, "C": 9.9, "O": 16.7, "N": 12.2, "H": 4.3, "S": 32.0}}, "structure": {"cell": {"a": 16.754, "b": 6.519, "c": 10.014, "beta": 112.64}, "sites": [["Zn", "2a", 0, 0, 0], ["C", "4i", 0.1035, 0, 0.4621], ["C", "4i", 0.1839, 0, 0.5931], ["C", "4i", 0.2054, 0, 0.1831], ["C", "4i", 0.247, 0, 0.8475], ["C", "4i", 0.2658, 0, 0.5921], ["C", "4i", 0.328, 0, 0.8452], ["O", "4i", 0.0993, 0, 0.7265], ["O", "4i", 0.4132, 0, 0.7104], ["O", "8j", 0.0329, 0.2356, 0.8837], ["N", "4i", 0.1292, 0, 0.1382], ["N", "4i", 0.1757, 0, 0.7235], ["N", "4i", 0.3371, 0, 0.7165], ["H", "4i", 0.1176, 0, 0.3647], ["H", "4i", 0.2366, 0, 0.9475], ["H", "4i", 0.2781, 0, 0.4934], ["H", "4i", 0.3861, 0, 0.9426], ["H", "8j", 0.0143, 0.3201, 0.1827], ["H", "8j", 0.0638, 0.1787, 0.8268], ["H", "8j", 0.0646, 0.1343, 0.4623], ["S", "4i", 0.3103, 0, 0.2455]], "relaxed_in": "r²SCAN+rVV10", "starting_structure": "a measured one from the Crystallography Open Database"}, "ground_state": {"method": "r²SCAN+rVV10", "program": "our DFT code", "energy_above_hull_meV_per_atom": 333, "magnetic_order": "none"}, "notes_on_the_results": {"notes": ["The basins leave out 4% of the cell, where the density is under 0.001 electrons per bohr³.", "The remaining notes are on the crystal's structure and ground state.", "Its volume ends 7% smaller than in the measured structure from which it began. The calculation leaves out thermal and zero-point expansion."]}, "run_times": {"this_property": ["Our DFT code, r²SCAN+rVV10 single point with Bader charges (49 atoms, 72 k-points): 30 s on 16 vCPUs (AMD EPYC)."]}}